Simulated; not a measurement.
{"formula": "BaCaCrF7", "space_group": "P2/c", "property": "surface energy and band edges", "of": {"face": "(0 0 1)", "termination": "3 F, with Ba at 0.16 Å beneath it as cut"}, "method": {"name": "r²SCAN+U (U = 1 eV on Cr) on a slab, with HSE06 for the band edges that are marked so", "program": "dft", "known_error": "Magnets with a gap are untested, and on ten faces of other crystals ionisation energies were on average 0.8 eV too low in r²SCAN and 0.4 eV off in HSE06, and up to 1.7 and 1.1 too low. No slab in those tests had a U."}, "notes": ["The slab was started in the crystal's magnetic order, and no other was tried at the face.", "The band edges are the crystal's own, and leave out the face's states in the gap.", "The moments are sizes, for each element's outermost atoms, however deep those lie. Each is within a sphere whose radius is about 0.4 of its atom's shortest bond, so a change in that bond at the face changes the value by that alone.", "The cut breaks 20.4 Ba–F (2.78 to 2.99 Å) bonds per nm², for the two new faces together.", "With a U, the d or f electrons at a face may have several states, and no other was sought.", "The slab is bare and stoichiometric. A learned potential (PET-OMat) chose its cut and starting positions, from which r²SCAN+U relaxed it, with its middle held. A reconstruction may have been missed.", "The remaining notes are on the crystal's structure and ground state.", "In our tests on five chlorides and bromides, the gap in r²SCAN with a U was up to 1.5 eV too narrow. We have tested no fluoride, whose gap may be several eV too narrow.", "r²SCAN+U can choose the wrong magnetic order, or give one to a crystal that really has none."], "caution": "The crystal's structure or ground state is in some doubt; see the notes after the results.", "values": {"surface_energy_J_per_m2": 0.36, "ionisation_energy_eV": 6.13, "electron_affinity_eV": 1.95, "ionisation_energy_hse06_eV": 7.29, "electron_affinity_hse06_eV": 1.35, "gap_at_face_eV": 3.95, "filled_surface_states_above_valence_top_eV": 0.23, "tensile_surface_stress_averaged_over_directions_N_per_m": 0.9, "outer_atoms_move_out_from_slab_middle_A": {"F": -0.03}, "moment_within_spheres_of_topmost_atoms_μB": {"Cr": 2.36}, "their_moment_within_spheres_in_the_crystal_μB": {"Cr": 2.36}}, "structure": {"cell": {"a": 5.409, "b": 5.429, "c": 19.609, "beta": 103.84}, "sites": [["Ba", "4g", 0.1825, 0.2413, 0.4316], ["Ca", "2e", 0, 0.6746, 0.25], ["Ca", "2f", 0.5, 0.2062, 0.25], ["Cr", "4g", 0.3159, 0.2238, 0.6195], ["F", "4g", 0.0055, 0.2845, 0.9436], ["F", "4g", 0.1487, 0.0235, 0.6774], ["F", "4g", 0.2352, 0.3699, 0.3093], ["F", "4g", 0.2502, 0.4973, 0.675], ["F", "4g", 0.3417, 0.0563, 0.0632], ["F", "4g", 0.3733, 0.1307, 0.8155], ["F", "4g", 0.4683, 0.4091, 0.5605]], "relaxed_in": "r²SCAN+U (U = 1 eV on Cr)", "starting_structure": "a calculated one from the Materials Project", "slab": {"atoms": 80, "thickness_A": 38.1, "surface_cell": {"a": 5.41, "b": 5.43, "gamma": 90.0}}}, "ground_state": {"method": "r²SCAN+U", "program": "dft", "energy_above_hull_meV_per_atom": 2, "magnetic_order": "ferromagnetic", "kind_of_order_is_decided_in_this_method": false}, "notes_on_the_results": {"notes": ["The remaining notes are on the crystal's structure and ground state.", "The magnetic order is undecided, since the lowest states are too close to rank with confidence.", "The gap depends on the order: in r²SCAN+U and on the same k-points, another state, with opposed spins and no net moment, has a gap that is 0.07 eV wider."]}, "run_times": {"this_property": ["The learned potential PET-OMat, first guess at the structure, which DFT may not use (40 atoms): 14 s on 4 vCPUs (AMD EPYC).", "The learned potential PET-OMat, screening and relaxations of candidate slabs, 5 runs: from 17 s (at most 96 atoms) to 21 min (at most 200 atoms, 8 faces) on 16 vCPUs (AMD EPYC), summing to 36 min.", "r²SCAN+U relaxation in a fixed cell, 8 runs (spin-polarised, cell with vacuum): from 32 s (40 atoms, 9 k-points, 5 steps) to 5.5 min (200 atoms, 3 k-points, 6 steps) on 16 vCPUs (AMD EPYC), summing to 22 min.", "r²SCAN+U single point, 15 runs (spin-polarised): from 20 s (40 atoms, 21 k-points) to 3.5 min (200 atoms, 3 k-points, cell with vacuum) on 16 vCPUs (AMD EPYC), summing to 22 min.", "r²SCAN+U single point with band energies, 6 runs (spin-polarised): from 15 s (40 atoms, 12 k-points, bands at 1 k-point) to 14 min (200 atoms, 3 k-points, bands at 11 k-points, cell with vacuum) on 16 vCPUs, summing to 36 min.", "HSE06 single point with band energies (40 atoms, 12 k-points, bands at 3 k-points, spin-polarised): 53 s on 32 vCPUs (AMD EPYC).", "HSE06 single point, 4 runs (spin-polarised, cell with vacuum): from 1.8 min (40 atoms, 9 k-points) to 10 min (120 atoms, 2 k-points) on 16 vCPUs (AMD EPYC), summing to 27 min.", "Together these used 39 vCPU-hours.", "These runs were for 4 cuts of its faces together."]}}